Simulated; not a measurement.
{"formula": "RbNiCl3", "space_group": "P6_3/mmc", "property": "lattice thermal conductivity", "of": {"temperature_K": 300}, "method": {"name": "the phonons' Boltzmann equation with three-phonon, four-phonon and isotope scattering but none by spins, and wave-like tunnelling between branches, on forces from r²SCAN+U", "program": "The DFT code, phono3py 4.13 and FourPhonon 1.3, with our own scripts for the force constants", "known_error": "In our test of r²SCAN near 300 K on 7 crystals with such strongly damped phonons, it was typically a factor of 1.4 from the measured value, and mostly too low. None of those was a metal or a magnet, or held hydrogen."}, "notes": ["The conductivity is a mean over directions, for the perfect lattice as it is at 0 K, whether or not that survives to this temperature.", "The force constants were fitted to the forces in 34 randomly displaced supercells, with Born charges found by perturbation theory with PBEsol+U, on the crystal as relaxed in that, with a U of 6.2 eV on Ni.", "The strongest bonds set the cubic forces' share, which says little of a loosely held atom.", "The carriers' medians are weighted by the heat that each mode carries, and that of the free path needn't be the product of the other two. These medians follow whichever modes still carry the heat, so more scattering can raise them.", "The carriers' speed along a direction is only its part that way, and the figures that name no direction are of the mean.", "Branches are counted from the lowest at each wavevector.", "The phonons' mesh has 891 wavevectors, and a listed mode's share of the heat is that of all its equivalent wavevectors together. The modes nearest Γ also stand for the longer waves that the mesh misses, so their shares, and those of the lowest frequencies, depend on the mesh. The four-phonon rates are sampled at random, so the lifetime and share of a mode that is scattered mostly that way can be far off.", "Tunnelling between branches is in the conductivity, and is left out of the shares of the heat and of the medians.", "The heat capacity and the diffusivity too are the vibrations' alone.", "Wavevectors q are in the reciprocal axes of the conventional cell.", "The remaining notes are on the crystal's structure and ground state.", "In our tests on five chlorides and bromides, the gap in r²SCAN with a U was up to 1.5 eV too narrow.", "r²SCAN+U can choose the wrong magnetic order, or give one to a crystal that really has none."], "caution": "Some of these results are doubtful; see the notes after them.", "values": {"conductivity_W_per_m_K": 1.3, "conductivity_by_axis_W_per_m_K": {"a": 0.43, "b": 0.43, "c": 3.2}, "isotopically_pure_conductivity_W_per_m_K": 1.4, "conductivity_in_100_nm_grains_W_per_m_K": 1.3, "conductivity_by_axis_within_one_100_nm_grain_W_per_m_K": {"a": 0.39, "b": 0.39, "c": 3.0}, "frequency_below_which_heat_is_carried_in_100_nm_grains_cm-1": {"50%": 100, "90%": 199}, "percent_of_heat_by_the_lowest_three_branches_in_100_nm_grains": 23, "lattice_thermal_diffusivity_mm2_per_s": 0.86, "isochoric_heat_capacity_MJ_per_m3_K": 1.57, "heat_carriers": {"median_free_path_nm": 6.1, "median_speed_km_per_s": 2.8, "median_lifetime_ps": 1.8, "percent_of_heat_capacity_that_carries_half_the_heat": 3.8}, "heat_carriers_along_the_best_direction": {"median_speed_km_per_s": 2.9, "median_lifetime_ps": 1.8, "percent_of_heat_capacity_that_carries_half_the_heat": 3.3}, "heat_carriers_along_the_worst_direction": {"median_speed_km_per_s": 1.5, "median_lifetime_ps": 3.0, "percent_of_heat_capacity_that_carries_half_the_heat": 0.5}, "frequency_below_which_heat_is_carried_cm-1": {"50%": 99, "90%": 193}, "percent_of_heat_by_frequency_cm-1": {"0 to 25": 14, "25 to 50": 13, "50 to 75": 8, "75 to 100": 17, "100 to 125": 14, "125 to 150": 9, "150 to 175": 13, "175 to 200": 3, "200 to 225": 5, "over 225": 4}, "percent_of_heat_by_branch": {"1": 11, "2": 8, "3": 7, "4": 1, "5": 5, "6": 1, "7 to 30": 68}, "modes_that_carry_the_most_heat": [{"branch": 3, "at": "q = (1/9, 0, 0)", "equivalent_wavevectors": 6, "frequency_cm-1": 20, "speed_km_per_s": 3.2, "lifetime_ps": 12, "percent_of_heat": 2.2}, {"branch": 12, "at": "q = (1/3, 1/9, 4/11)", "equivalent_wavevectors": 24, "frequency_cm-1": 98, "speed_km_per_s": 3.9, "lifetime_ps": 2.4, "percent_of_heat": 1.6}, {"branch": 2, "at": "q = (1/9, 0, 1/11)", "equivalent_wavevectors": 12, "frequency_cm-1": 19, "speed_km_per_s": 2.2, "lifetime_ps": 10, "percent_of_heat": 1.6}, {"branch": 13, "at": "q = (2/9, 1/9, 5/11)", "equivalent_wavevectors": 24, "frequency_cm-1": 119, "speed_km_per_s": 3.7, "lifetime_ps": 2.8, "percent_of_heat": 1.5}, {"branch": 1, "at": "q = (1/3, 2/9, 1/11)", "equivalent_wavevectors": 24, "frequency_cm-1": 28, "speed_km_per_s": 4.4, "lifetime_ps": 1.8, "percent_of_heat": 1.5}, {"branch": 12, "at": "q = (2/9, 1/9, 4/11)", "equivalent_wavevectors": 24, "frequency_cm-1": 99, "speed_km_per_s": 4.0, "lifetime_ps": 2.0, "percent_of_heat": 1.4}, {"branch": 2, "at": "q = (1/9, 1/9, 1/11)", "equivalent_wavevectors": 12, "frequency_cm-1": 22, "speed_km_per_s": 3.3, "lifetime_ps": 5.1, "percent_of_heat": 1.4}, {"branch": 1, "at": "q = (1/3, 1/9, 1/11)", "equivalent_wavevectors": 24, "frequency_cm-1": 26, "speed_km_per_s": 3.9, "lifetime_ps": 2.0, "percent_of_heat": 1.4}], "heat_capacity_weighted_anharmonic_linewidth_percent_of_frequency": 7.9, "that_linewidth_without_four_phonon_scattering_percent": 4.6, "cubic_forces_at_classical_thermal_displacements_percent_of_harmonic": 25, "four_phonon_percent_of_heat_carrying_phonons_scattering": 30, "tunnelling_percent_of_conductivity": 13}, "structure": {"cell": {"a": 6.997, "c": 5.928}, "sites": [["Rb", "2c", "1/3", "2/3", 0.25], ["Ni", "2a", 0, 0, 0], ["Cl", "6h", 0.8425, 0.685, 0.25]], "relaxed_in": "r²SCAN+U (U = 2.4 eV on Ni)", "starting_structure": "a measured one from the Crystallography Open Database"}, "ground_state": {"method": "r²SCAN+U", "program": "dft", "energy_above_hull_meV_per_atom": 0, "magnetic_order": "antiferromagnetic"}, "notes_on_the_results": {"notes": ["The forces are those of the antiferromagnetic state that was calculated, at 0 K. Its spins then have less symmetry than the crystal, so the fit averages the force constants over their domains, and misses the harmonic forces by 0.6%. Heat that the spins carry is left out, and so is their scattering of phonons. That scattering would lower the lattice's part, above all where the spins are disordered. In our test at 300 K, MnF₂, MnO and MnTe, and NiO and Fe₂O₃ with a U, came out at 0.7 to 1.4 times their measured conductivities, but Cr₂O₃ at 3.4 times.", "The conductivity would be 48% higher without four-phonon scattering, and unchanged in the relaxation-time approximation.", "Our own correction for the longest sound waves, which phono3py's mesh samples poorly, gives 3% of the conductivity.", "The grains' walls are taken to scatter every phonon. The conductivity in grains includes 0.18 W/(m K) of tunnelling, which was calculated again with the walls' scattering added to the modes' widths. The values by axis within one grain include tunnelling.", "Tunnelling isn't calculated again for the mean values without four-phonon scattering and with one isotope of each element, but is held at 0.18 W/(m K).", "By the fitted force constants, the lowest optical mode at Γ is 41 cm⁻¹, moving the atoms mostly along c, with 66% of its kinetic energy on Rb, 22% on Cl and 13% on Ni; and the lowest mode of the waves that double the cell, at M, is 11 cm⁻¹, moving the atoms mostly along c, with 63% of its kinetic energy on Cl and 34% on Ni. Under 40 cm⁻¹ the fit can be off by tens of cm⁻¹, and can hide a weak instability. A mode can be low because its atoms are heavy, so these shares needn't show which atom is held most loosely.", "At 300 K its phonons are strongly damped. Heat then also shifts their frequencies, which is left out, and can change the value by a third or more.", "In its harmonic spectrum, by frozen waves, a mode at Γ or on the zone's boundary is too soft, beside the calculation's noise, to be sure of its frequency or that it's real."]}, "run_times": {"this_property": ["Drawing of randomly displaced supercells: 1 s on 4 vCPUs (AMD EPYC).", "r²SCAN+U single point, 38 runs (spin-polarised): from 10 s (60 atoms, 2 k-points) to 87 s (100 atoms, 6 k-points) on 16 vCPUs (AMD EPYC), summing to 20 min.", "PBEsol+U single point (20 atoms, 24 k-points, spin-polarised): 19 s on 4 vCPUs (AMD EPYC).", "PBEsol+U single point (20 atoms, 80 k-points, spin-polarised): 12 s on 16 vCPUs (AMD EPYC).", "PBEsol+U relaxation (20 atoms, 24 k-points, spin-polarised, 5 steps): 14 s on 16 vCPUs (AMD EPYC).", "PBEsol+U single point with band energies, 2 runs (20 atoms, 80 k-points, spin-polarised): 18 s (bands at 36 k-points) and 26 s (bands at 58 k-points) on 16 vCPUs (AMD EPYC).", "PBEsol+U DFPT permittivity and Born charges with their ground state (20 atoms, 24 k-points, 96-point k-mesh for the field's response in a reduced basis, spin-polarised): 3.5 min on 16 vCPUs (AMD EPYC).", "phono3py and FourPhonon, phonon Boltzmann transport with three-phonon scattering and randomly sampled four-phonon processes, after a fit of force constants to given forces (10 atoms, 891 three-phonon q-points): 3.1 min on 16 vCPUs (AMD EPYC).", "Together these used 7.4 vCPU-hours."]}}